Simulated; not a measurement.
{"formula": "K3Tl(IO3)6", "space_group": "P-1", "property": "electric field gradients and quadrupole couplings", "method": {"name": "r²SCAN", "program": "dft", "known_error": "In our tests on 74 crystals, 83 quadrupole couplings of various elements lay typically 10% from the measured ones, and within 25% four times in five, though small ones can be far off."}, "notes": ["The gradients are for atoms at rest. Vzz is the tensor's principal value of largest size. A coupling is the size of eQVzz/h, for the isotope's tabulated quadrupole moment Q (Stone, IAEA, INDC(NDS)-0833, 2021). A site's number counts its element's sites in the structure's order.", "Spin–orbit coupling is left out, which can move the gradients at and beside Tl and I. In our tests it moved some heavy elements' by next to nothing, and Bi's in Bi₂Se₃ by over half.", "We haven't compared a gradient at Tl with measurement, so the known error doesn't cover it.", "The remaining notes are on the crystal's structure and ground state.", "The gap in r²SCAN is typically 20 to 30% too narrow, by our tests."], "caution": "Some of these results are doubtful; see the notes after them.", "values": {"sites": {"K1": {"Vzz_1e21_V_per_m2": -2.08, "asymmetry": 0.87, "isotope": "39K", "quadrupole_coupling_size_MHz": 3.04, "highest_NQR_line_MHz": 1.7}, "K2": {"Vzz_1e21_V_per_m2": 0.53, "asymmetry": 0.26, "isotope": "39K", "quadrupole_coupling_size_MHz": 0.776, "highest_NQR_line_MHz": 0.392}, "Tl": {"Vzz_1e21_V_per_m2": -10.6, "asymmetry": 0.77}, "I1": {"Vzz_1e21_V_per_m2": -55.3, "asymmetry": 0.26, "Vzz_axis": "at 53° to its shortest bond (to O)", "isotope": "127I", "quadrupole_coupling_size_MHz": 921, "highest_NQR_line_MHz": 273}, "I2": {"Vzz_1e21_V_per_m2": -54.9, "asymmetry": 0.2, "Vzz_axis": "at 59° to its shortest bond (to O)", "isotope": "127I", "quadrupole_coupling_size_MHz": 914, "highest_NQR_line_MHz": 272}, "I3": {"Vzz_1e21_V_per_m2": -56.8, "asymmetry": 0.34, "Vzz_axis": "at 54° to its shortest bond (to O)", "isotope": "127I", "quadrupole_coupling_size_MHz": 945, "highest_NQR_line_MHz": 277}, "O1": {"Vzz_1e21_V_per_m2": 14.1, "asymmetry": 0.07, "isotope": "17O", "quadrupole_coupling_size_MHz": 8.72, "highest_NQR_line_MHz": 2.61}, "O2": {"Vzz_1e21_V_per_m2": 14.7, "asymmetry": 0.32, "isotope": "17O", "quadrupole_coupling_size_MHz": 9.13, "highest_NQR_line_MHz": 2.69}, "O3": {"Vzz_1e21_V_per_m2": 13.5, "asymmetry": 0.21, "isotope": "17O", "quadrupole_coupling_size_MHz": 8.35, "highest_NQR_line_MHz": 2.48}, "O4": {"Vzz_1e21_V_per_m2": 13.9, "asymmetry": 0.28, "isotope": "17O", "quadrupole_coupling_size_MHz": 8.6, "highest_NQR_line_MHz": 2.54}, "O5": {"Vzz_1e21_V_per_m2": 14.3, "asymmetry": 0.12, "isotope": "17O", "quadrupole_coupling_size_MHz": 8.86, "highest_NQR_line_MHz": 2.65}, "O6": {"Vzz_1e21_V_per_m2": 13.6, "asymmetry": 0.39, "isotope": "17O", "quadrupole_coupling_size_MHz": 8.41, "highest_NQR_line_MHz": 2.46}, "O7": {"Vzz_1e21_V_per_m2": 13.8, "asymmetry": 0.17, "isotope": "17O", "quadrupole_coupling_size_MHz": 8.52, "highest_NQR_line_MHz": 2.54}, "O8": {"Vzz_1e21_V_per_m2": 15.3, "asymmetry": 0.06, "isotope": "17O", "quadrupole_coupling_size_MHz": 9.5, "highest_NQR_line_MHz": 2.85}, "O9": {"Vzz_1e21_V_per_m2": 15.1, "asymmetry": 0.13, "isotope": "17O", "quadrupole_coupling_size_MHz": 9.37, "highest_NQR_line_MHz": 2.8}}}, "structure": {"cell": {"a": 6.974, "b": 7.1, "c": 10.729, "alpha": 98.15, "beta": 108.89, "gamma": 102.57}, "sites": [["K", "1a", 0, 0, 0], ["K", "2i", 0.3681, 0.0346, 0.7904], ["Tl", "1g", 0, 0.5, 0.5], ["I", "2i", 0.1375, 0.5621, 0.8825], ["I", "2i", 0.2198, 0.9712, 0.3968], ["I", "2i", 0.4374, 0.4669, 0.3037], ["O", "2i", 0.0071, 0.8558, 0.236], ["O", "2i", 0.0575, 0.6296, 0.717], ["O", "2i", 0.1112, 0.4203, 0.0968], ["O", "2i", 0.1221, 0.8321, 0.5073], ["O", "2i", 0.2981, 0.8064, 0.9773], ["O", "2i", 0.3179, 0.4583, 0.5401], ["O", "2i", 0.3929, 0.2007, 0.2623], ["O", "2i", 0.4136, 0.8487, 0.3764], ["O", "2i", 0.439, 0.4593, 0.8124]], "relaxed_in": "r²SCAN", "starting_structure": "a guess, made by putting other elements into another crystal's structure, and relaxing or resizing it with learned potentials"}, "ground_state": {"method": "r²SCAN", "program": "dft", "energy_above_hull_meV_per_atom": 0, "magnetic_order": "none"}, "notes_on_the_results": {"notes": ["By Löwdin's projections, I1's p orbital along the axis of Vzz holds 1.14 electrons, and the two across it 0.85 each on average; I2's p orbital along the axis of Vzz holds 1.18 electrons, and the two across it 0.84 each on average; I3's p orbital along the axis of Vzz holds 1.15 electrons, and the two across it 0.84 each on average. These counts move charge from anions to cations, so they compare only between sites with like neighbours, and to about 0.03 electron. In our tests such counts followed large changes of a gradient, but not always those of about 10%.", "Where the asymmetry is near 1, Vzz's sign and axis say little."]}, "run_times": {"this_property": ["r²SCAN single point with electric field gradients (28 atoms, 96 k-points): 26 s on 16 vCPUs (Intel Xeon).", "r²SCAN single point (28 atoms, 96 k-points): 43 s on 16 vCPUs (Intel Xeon).", "Together these used 18 vCPU-minutes."]}}